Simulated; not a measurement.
{"formula": "Sr2SnIrO6", "space_group": "P2_1/c", "property": "dielectric response", "method": {"name": "r²SCAN finite displacements for the vibrations and the Born charges, by forces and Berry phases, and HSE06 perturbation theory for the electronic permittivity, at 0 K, in its magnetic order", "program": "dft", "known_error": "In our tests of this method on magnetic insulators in which HSE06 gave a value, most of them with a U, the electronic permittivity was typically 5% from the measured one (12 crystals, whose mean errors reached 10%), and the static one typically 7% (15, many measured at room temperature, whose mean errors reached 21%), but no tested crystal had a moment on a 4d or 5d metal."}, "notes": ["Perturbation theory here doesn't take r²SCAN with spin, so the electronic permittivity is HSE06's, on the same structure.", "The indices and the reflectance, at normal incidence, hold well below the gap and above the vibrations, and the polarisability is by Clausius and Mossotti's relation. A single permittivity is a mean over directions, and the single index and the reflectance follow from the mean electronic permittivity. The principal indices are listed lowest first, and the birefringence is their spread.", "Tensors have x along a and y in the plane of a and b, and a Born tensor is that of the atom at its site's listed position, with a row for each direction of the field. An element's sites are numbered in the structure's order.", "The listed frequencies are harmonic, at Γ and transverse, with each degenerate set given once. Stability away from Γ wasn't calculated.", "The remaining notes are on the crystal's structure and ground state.", "The ground state's band edges weren't searched for again with spin–orbit coupling, so its gap with that may be too wide. The ground state's two gaps alone don't show whether spin–orbit coupling has inverted the bands.", "With spin–orbit coupling a gap in r²SCAN is usually too narrow, unless the bands are inverted, so it needn't be nearer the real one than the gap without.", "The magnetic orders were compared without spin–orbit coupling, which is strong on Ir, and can change which is lowest.", "r²SCAN can choose the wrong magnetic order, or give one to a crystal that really has none."], "caution": "Some of these results are doubtful; see the notes after them.", "structure": {"cell": {"a": 5.648, "b": 5.691, "c": 9.754, "beta": 125.1}, "sites": [["Sr", "4e", 0.2568, 0.0312, 0.7506], ["Sn", "2a", 0, 0, 0], ["Ir", "2d", 0.5, 0, 0.5], ["O", "4e", 0.1877, 0.016, 0.2542], ["O", "4e", 0.2493, 0.7089, 0.033], ["O", "4e", 0.3231, 0.2111, 0.036]], "relaxed_in": "r²SCAN", "starting_structure": "a calculated one from the Alexandria database"}, "values": {"static_permittivity": 15.2, "electronic_permittivity": 5.06, "ionic_permittivity": 10.2, "refractive_index": 2.25, "principal_refractive_indices": [2.217, 2.248, 2.283], "birefringence": 0.066, "reflectance_below_the_gap": 0.148, "electronic_polarisability_Å3_per_formula_unit": 17.6, "static_permittivity_tensor": [[14.0, 0, 0.3], [0, 14.7, 0], [0.3, 0, 16.9]], "electronic_permittivity_tensor": [[5.06, 0, -0.04], [0, 4.91, 0], [-0.04, 0, 5.2]], "born_charges_e": [{"site": "Sr", "mean": 2.53, "tensor": [[2.62, -0.38, -0.06], [-0.02, 2.43, 0.03], [0.03, 0.19, 2.54]]}, {"site": "Sn", "mean": 5.31, "tensor": [[5.08, -1.03, 0.56], [-0.11, 5.22, -0.24], [-0.41, 0.44, 5.62]]}, {"site": "Ir", "mean": 3.71, "tensor": [[3.58, 1.03, -0.34], [1.61, 3.15, -1.17], [0.88, -0.62, 4.4]]}, {"site": "O1", "mean": -2.45, "tensor": [[-1.71, -0.14, -0.29], [-0.15, -1.51, 0.43], [-0.43, 0.06, -4.11]]}, {"site": "O2", "mean": -2.49, "tensor": [[-3.09, 1.33, 0.22], [1.4, -2.44, -0.34], [0.1, -0.32, -1.95]]}, {"site": "O3", "mean": -2.1, "tensor": [[-2.14, -0.76, 0.02], [-0.86, -2.67, 0.19], [0.06, 0.18, -1.5]]}], "infrared_active_frequencies_cm-1": [99, 111, 116, 117, 126, 141, 146, 152, 153, 204, 231, 238, 241, 241, 247, 252, 255, 266, 268, 306, 321, 365, 369, 372, 383, 387, 423, 574, 576, 593, 601, 608, 610], "permittivity_that_each_adds": [0.0, 0.24, 0.27, 0.07, 0.24, 0.02, 0.88, 0.57, 0.57, 0.09, 0.3, 0.04, 1.01, 0.48, 0.38, 0.07, 0.01, 0.75, 0.08, 0.8, 0.03, 0.71, 0.01, 0.5, 0.01, 0.18, 0.07, 0.2, 0.4, 0.0, 0.64, 0.17, 0.35], "other_optical_frequencies_cm-1": [103, 114, 126, 143, 147, 148, 156, 167, 177, 226, 248, 282, 292, 320, 367, 378, 391, 406, 571, 579, 596, 610, 709, 738], "highest_polar_longitudinal_frequency_cm-1": 739}, "ground_state": {"method": "r²SCAN", "program": "dft", "energy_above_hull_meV_per_atom": 56, "magnetic_order": "antiferromagnetic"}, "notes_on_the_results": {"notes": ["Of the 10.2 that the ions add to the mean permittivity, 1.01 comes from the vibration at 241 cm⁻¹ (kinetic energy 53% Sn, 35% O and 11% Ir) and 0.88 from that at 146 cm⁻¹ (66% Sr and 21% Ir). The lowest vibration that adds 0.1 or more is at 111 cm⁻¹ (38% Sr, 37% Sn and 16% Ir), and adds 0.24. The polar vibrations' mean frequency, weighted by what each adds and taken over inverse squares, is 211 cm⁻¹.", "The lowest optical vibration's kinetic energy is 53% Sr, 24% Ir, 13% Sn and 10% O, and the highest one's 100% O.", "Spin–orbit coupling may invert the bands, and these values, which leave it out, could then be far off.", "Where the gap without exact exchange is narrow or closed, as it is here, HSE06's electronic permittivity can be far off.", "The structure's symmetry forbids piezoelectricity.", "For comparison, the crystal was relaxed again and calculated wholly in PBEsol, with a U of 2.5 eV on Ir. Its volume there is 0.8% smaller. Its gap on the k-mesh is then 0.55 eV. That gives a mean electronic permittivity of 8.33 and a static one of 18.3, with the lowest vibration at 96 cm⁻¹. That relaxation, and any run in PBEsol with phonons or Berry phases, count in this record's times, but not in its values.", "The remaining notes are on the crystal's structure and ground state.", "Without a U, the gap in r²SCAN of a compound with moments on an open d shell can be several times too narrow."]}, "run_times": {"this_property": ["r²SCAN finite-difference Γ-point phonons with their ground state (40 atoms, 80 k-points, spin-polarised): 25 min on 16 vCPUs (AMD EPYC).", "r²SCAN single point with Berry-phase polarisation, 31 runs (40 atoms, 112 k-points, spin-polarised): 25 s to 2.5 min each on 16 vCPUs (AMD EPYC), summing to 45 min.", "HSE06 single point (40 atoms, 16 k-points, spin-polarised): 1.8 min on 16 vCPUs (AMD EPYC).", "HSE06 DFPT permittivity and Born charges with their ground state (40 atoms, 16 k-points, further k-points of its own for the field's response, spin-polarised): 14 min on 32 vCPUs (AMD EPYC).", "PBEsol+U single point, 2 runs (40 atoms, 16 k-points, spin-polarised): 19 to 26 s each on 4 vCPUs.", "PBEsol+U single point, 2 runs (40 atoms, spin-polarised): 22 s (96 k-points) and 23 s (80 k-points) on 16 vCPUs (AMD EPYC).", "PBEsol+U search for the lowest filling of the orbitals (40 atoms, 9 k-points, spin-polarised, light settings): 8.2 min on 4 vCPUs (Intel Xeon).", "PBEsol+U relaxation (40 atoms, 36 k-points, spin-polarised, 7 steps): 23 s on 16 vCPUs (AMD EPYC).", "PBEsol+U single point with band energies, 3 runs (40 atoms, 80 k-points, spin-polarised): from 22 s (bands at 20 k-points) to 68 s (bands at 108 k-points) on 16 vCPUs (AMD EPYC), summing to 2.0 min.", "PBEsol+U DFPT Γ-point phonons, permittivity and Born charges with their ground state (40 atoms, 80 k-points, further k-points of its own for the field's response, spin-polarised): 11 min on 16 vCPUs (AMD EPYC).", "Together these used 31 vCPU-hours."]}}